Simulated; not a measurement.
{"formula": "La5Ti4O15", "space_group": "P2_1/c", "property": "a calculation that gave no result", "of": {"calculation": "a core-hole calculation", "settings": {"element": "Ti"}}, "method": {"name": "a core-hole calculation in r²SCAN, for the crystal as relaxed in r²SCAN+U (U = 1.4 eV on Ti)", "program": "VASP 6.6.1"}, "notes": ["The remaining notes are on the crystal's structure and ground state.", "A real form can lie above another if it is made at high pressure or temperature. DFT can also misrank two forms, as r²SCAN puts rutile above anatase, and hcp Co above bcc.", "r²SCAN+U can choose the wrong magnetic order, or give one to a crystal that really has none.", "A U can give moments to a compound with one d electron that really has none, as it does the metal SrVO₃, and VO₂, whose ions really pair."], "structure": {"cell": {"a": 9.61, "b": 5.522, "c": 22.304, "beta": 90.04}, "sites": [["La", "4e", 0.071, 0.2466, 0.2897], ["La", "4e", 0.0865, 0.2469, 0.6089], ["La", "4e", 0.2501, 0.7402, 0.4975], ["La", "4e", 0.4045, 0.2453, 0.7172], ["La", "4e", 0.4182, 0.2458, 0.3918], ["Ti", "4e", 0.0825, 0.249, 0.4485], ["Ti", "4e", 0.2504, 0.7457, 0.342], ["Ti", "4e", 0.2532, 0.7461, 0.6581], ["Ti", "4e", 0.4177, 0.2484, 0.051], ["O", "2a", 0, 0, 0], ["O", "2b", 0.5, 0, 0], ["O", "2c", 0, 0, 0.5], ["O", "2d", 0.5, 0, 0.5], ["O", "4e", 0.0774, 0.7073, 0.8025], ["O", "4e", 0.0855, 0.7188, 0.1024], ["O", "4e", 0.1429, 0.5432, 0.4032], ["O", "4e", 0.1571, 0.0066, 0.197], ["O", "4e", 0.1785, 0.0094, 0.6994], ["O", "4e", 0.1828, 0.032, 0.3958], ["O", "4e", 0.2508, 0.2492, 0.4994], ["O", "4e", 0.3005, 0.0503, 0.8063], ["O", "4e", 0.3171, 0.5173, 0.5933], ["O", "4e", 0.3522, 0.0102, 0.6069], ["O", "4e", 0.369, 0.5329, 0.805], ["O", "4e", 0.4036, 0.7052, 0.4035], ["O", "4e", 0.4259, 0.6922, 0.696]], "relaxed_in": "r²SCAN+U (U = 1.4 eV on Ti)", "starting_structure": "a measured one from the Crystallography Open Database"}, "ground_state": {"method": "r²SCAN+U", "program": "our DFT code", "energy_above_hull_meV_per_atom": 43, "magnetic_order": "ferromagnetic", "kind_of_order_is_decided_in_this_method": false}, "notes_on_the_results": {"notes": ["The electrons did not reach self-consistency.", "The remaining notes are on the crystal's structure and ground state.", "The crystal's relaxation began in space group P-3c1 with 48 atoms in the primitive cell, and didn't keep that symmetry.", "Another structure of this formula, one built by analogy with a form of BaLa₄Ti₄O₁₅, in space group P2_1/c too but with its atoms arranged differently, lies 37 meV per atom below the crystal."]}, "run_times": {"this_calculation": ["VASP, r²SCAN ground state with its core levels, with its SCF unconverged (96 atoms, 150 k-points, spin-polarised): 7.9 h on 16 vCPUs (AMD EPYC)."]}}